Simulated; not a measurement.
{"film": "Mo", "face": "Mo(111)", "precursor": "MoF6", "co_reactants": ["Al(CH3)3"], "about": "A calculated cycle of thermal atomic layer deposition (ALD), in growth on one face of the film itself, so it says nothing of nucleation on another material. Its values are calculated, and use a measurement only where they say so. The precursor and the process may never have been tried, and volatility wasn't calculated. * marks an adsorbed species, (g) a gas and (s) a solid. Formulas show which atoms are joined, and no multiple bonds.", "caveat": "In rev-vdW-DF2's tests of this slab with Cl, CO and an adatom, a finer k-mesh than the energies' moved an energy of adsorption by up to 0.03 eV (1.5%), a wider cell (where the site was the same) by 0.010 eV (0.6%), and more held layers by 0.06 eV (3.7%), where the percentages are of those energies' mean size.", "series": ["Thermal ALD on Mo(111) with Al(CH3)3, in which the metal's precursor changes", "Thermal ALD on Mo(111) from MoF6, in which the co-reactant changes", "Thermal ALD from MoF6 and Al(CH3)3, in which the film or its face changes"], "conditions": "MoF6 at 10 Pa for 2 s, then Al(CH3)3 at 100 Pa for 10 s, each followed by 5 s in vacuum. Single Al(CH3)3 units are in equilibrium with larger molecules, which are taken to land as such units with no barrier.", "method": {"slab": "The slab was cut from the crystal at rev-vdW-DF2's lattice (a = 3.149 Å), and is 9.7 Å thick, with its lowest 50% of atoms held. In rev-vdW-DF2 its surface energy is 8% above that of the lowest face that was tried, (110).", "dft": "Plane-wave PAW DFT in our DFT code. Each adsorbed fragment and each step was calculated alone on a slab about 11 to 14 Å wide. Learned potentials proposed poses and paths, and rev-vdW-DF2 gave the structures and the adsorbates' harmonic vibrations. r²SCAN+rVV10, optB88-vdW and RPBE are single points on those. optB88-vdW is close kin to rev-vdW-DF2, so their agreement shows little. RPBE has no dispersion, and can leave a molecule unbound on those structures, which acts as a false barrier to its landing, so its kinetics means little for bulky precursors.", "network": "The steps were listed by rule: the loss of each ligand, the scissions of small fragments, chosen transfers of H and of ligands, and the ways to volatile products. A step outside that list may be faster. A metal complex or silane that any of our cycles doses is taken only in the pose in which it lands, even where a step makes it on the face. Some have a form that is lower by 0.2 to about 2 eV, so such a step can be far too slow. No step here joins C* to C2*, which can matter. The co-reactant by itself runs on all this cycle's steps, which depend on the precursor's ligands, so its own deposit, and whether growth counts as self-limited, can differ greatly between cycles on one face.", "rates": "Harmonic transition-state theory, on the adsorbates' own modes less a saddle's lowest, with those under 50 cm⁻¹ raised to that, and ideal gases with their full entropy. There's no tunnelling, and equivalent paths count once. Diffusion and a molecule's landing in its adsorbed state are assumed to have no barrier. An atom joins or leaves a solid, with no barrier, as a bare adatom. On a flat face a lone one usually lies well above the solid, so the last ligand may leave more easily at a real step or island. A metal atom can also do so with one of the face's O, as at a kink, and in a further run with one halogen. Either can give etching, which may or may not be real. Where DFT's layers of a compound film's own elements, or of Al or Zn, gather into islands, atoms also pass straight between those and the solids, which can speed etching as well as growth, though a step's values are a lone adatom's. Other atoms first have to leave theirs.", "simulation": "Our own mean-field rate equations, with 15 sites a nm² and nothing fitted to measurements, ran from the clean face for up to 100 cycles. Residues can go on building up for thousands, so even a growth that isn't marked as still changing may later fall, or stop. By-products never return, one with a metal, Si or B but no C or H leaves no faster than its vapour pressure in that functional allows (where it isn't also a reactant, and the calculated solids and 100 Pa of O2 can make it up; RPBE's is often many powers of ten above the others', and can give false etching), and the face keeps its structure. In a cycle, residues stay on top and block the face, and a solid that their chemical potentials favour is only noted. The precursor was also run by itself, on the steps that all its cycles on this face share, and once more with its metal's carbides, nitrides, oxides and phosphides free to grow and one atomic layer of the film within reach. Any carbon of its own can also become graphite, with no barrier, in a third such run, and in no other. In those three its own O, and its N except on a nitride, are crowded as its other fragments are. No other solid has a surface of its own, so the model can miss the growth of an oxide that ends a real window. The cycles ended sooner only where they repeated exactly, or were very slow to integrate. Any others are marked as still changing if their deposit varied by over 5% plus 0.005 atoms a nm² in the last 30, unless they swing. A swing's mean can depend on the time steps. Bare foreign adatoms that are under 1e-20 a site name no solid, unless the face also holds islands of them, or bare carbon chains.", "crowding": "A fragment's binding weakens as in DFT's layers of it, or of one with the same two or more atoms other than H, and steeply beyond the densest, which a small cell can make too sharp for a large ligand. Any other, and NH3, is raised by the layer's spreading pressure times its van der Waals footprint, and if it's volatile by at most its binding. Any attraction in DFT's layers is left out, unless single atoms gather into islands. A gas with a calculated vapour pressure counts as volatile above 1e-4 Pa, a sharp switch that can itself start or stop the growth. Only this cycle's own layers lend their curves, so another cycle on this face may crowd the same fragment differently. A molecule that may lie on top of the layer takes almost no room, so one that evaporates slowly can pile up past a layer. A metal complex's saddle is raised as its reactants are, and any other by the mean of its two sides. There are no hydrogen bonds between unlike species, so NH3 and H2O are hindered too much. In 5678 of our rev-vdW-DF2 calculations of a fragment or a saddle in a layer of another, made after this rule was chosen, the mean rise was 0.52 eV, and 0.80 eV by this rule, whose mean error was 0.50 eV (77% of the rises' mean size). 40% of those layers were of O, CO, Cl or F, and 75% on pure metals. A full layer can jam, since a step's products need their whole size in it, which can give a false lack of growth. Growth can be very sensitive to those sizes: making one residue 7% smaller cut one cycle's a hundredfold, and giving fragments that differ only in H their own sizes, in place of one, moved some onsets by over 200 K, in several functionals alike. The model also assumes that H crowds only H, that bare metal atoms crowd only each other, that a co-reactant's own O, N, halogen, Si, B, Al or Zn species crowd only each other (but for O beside a halide or oxide precursor), and that all the rest crowd each other. In DFT's layers those groups do crowd each other. The assumption stands in for a real layer's defects and for reactions on top of it, so the groups' amounts can add up to more than a real face holds. One further run has a single group."}, "checks_against_measurements": ["This model missed our pass mark against published processes (70% of each outcome right, and temperatures within 50 K, better than guessing their median and 75% in order). So did an earlier version, whose cases guided its changes. It ran at its own doses, on flat faces, and is fitted to no case, but wasn't built blind to any. Growth counted, self-limited or not, at any temperature that the paper tried, unless one foreign solid stayed favoured. The figures are rev-vdW-DF2's. Its new cases are too few for a pass. Of 6 processes that grew the metal, it grew it in 3, but all of those are just old cases with one more dose. In 6 that grew an oxide or a nitride, it grew no metal, but nothing else either. For 7 precursors, its temperatures of decomposition were a mean 219 K from the published ones (42% of the absolute temperature; +162 K with its sign), or 120 K (23%; +40 K) if their carbon can become graphite, against 85 K for guessing their median. Many of the published ones are only upper bounds, and one is disputed. On the old cases, which are no test of the changes, it grew the metal in 19 of the 24 that did (RPBE in 4, and rev-vdW-DF2 in 2 if every adsorbate crowds every other), and wrongly in 3 of the 11 that didn't. It was off by 78 K (16%; +58 K) in 18 lowest reported temperatures of growth, against 47 K for guessing, and by 267 K (50%; +255 K) in 8 of decomposition, or 126 K (24%; +37 K) with graphite, against 86 K. Temperatures outside 50 to 650 °C count as those ends, and without graphite 9 of the 15 precursors didn't decompose below 650 °C. Most of the processes that grew the metal burn the ligands of Ru, Rh or Ir, and none confirms the model's growth from a chloride, or of a silicide or an aluminide.", "The model also missed our pass mark on published processes for Co, Cu, Ni, Pt, W and four nitrides, with no silicide or aluminide among them. They were listed beforehand, but the model was then changed after runs on closely related cycles, and a few weren't calculated. In rev-vdW-DF2 it grew the metal in 13 of 15 that did (7 if every adsorbate crowds every other, and 4 in RPBE), though two of those were only a Cu precursor's own decomposition. The count stayed at 13 until more of nitrogen's steps were added, which made it 14, but that came after these results had been seen, so the gain is no test. It grew the metal in just 2 of 12 more that had been set aside as poorer tests. It grew a conducting nitride in 2 of 10 that did, and only from 450 °C. Of 28 that gave an oxide, another nitride or nothing, it wrongly grew the conductor in 11 (4 with that crowding), and nothing in 14. With O₂ or O₃ as the only co-reactant, all 12 processes of Co, Cu, Ni and W really gave oxides, but it gave the metal in 7. It was off by a mean 122 K (23% of the absolute temperature; +89 K with its sign) in 11 lowest reported temperatures of growth, most of all on the nitrides, against 79 K for guessing their median. In 11 temperatures of decomposition, many only bounds and none on Cu or Ni, it was off by 264 K (51%; +264 K), or 135 K (26%; +84 K) with graphite, against 66 K. Those figures count as 650 °C the 2 that didn't grow below that, and the 7 that didn't decompose (1 with graphite).", "Against the tabulated enthalpies of 26 whole reactions of 12 precursors (halides, carbonyls and RuO₄), for each molecule of precursor, the mean absolute error was 1.57 eV (47% of the mean size) in rev-vdW-DF2, 1.59 (47%) in r²SCAN+rVV10, 1.94 (57%) in optB88-vdW and 1.76 (52%) in RPBE. Every one was too far uphill in every method, so the methods' spread doesn't show this error. VASP repeated three of them in all but RPBE, and was a further 0.05 to 0.36 eV uphill (2% to 13% of the error). In rev-vdW-DF2, 93 differences between them of over 0.3 eV (5.1 on average) were 15% off, and 95% had the right sign. So rev-vdW-DF2 missed our pass mark (0.5 eV and 15%). For 3 that burn two precursors' ligands, the mean absolute error was 5.53 eV (8.9% of the mean size) in rev-vdW-DF2, 4.46 (7.1%) in r²SCAN+rVV10, 5.67 (9.1%) in optB88-vdW and 4.88 (7.8%) in RPBE. So rev-vdW-DF2 missed our pass mark (the same).", "Against 15 barriers of small molecules on Ru, Rh, Ir and NiAl, derived from measurements (three are those of functionals that match molecular beams, one of them RPBE), the mean absolute error was 0.41 eV (46% of the mean size) in rev-vdW-DF2, 0.50 (55%) in r²SCAN+rVV10, 0.35 (39%) in optB88-vdW and 0.16 (18%) in RPBE. On average rev-vdW-DF2 put the 7 from the gas 0.56 eV (77%) too low, the 5 splittings on the surface 0.29 eV (31%) too low and the 3 recombinations 0.28 eV (22%) too high. In rev-vdW-DF2, 29 differences between them of over 0.2 eV (0.87 on average) were 58% off, and 86% had the right sign. So rev-vdW-DF2 missed our pass mark (0.2 eV and 25%, with differences under 50% off and 85% right in sign). RPBE met it. Trends between faces are barely tested. No measured case had a halogen, a precursor or a large ligand, or was on Mo or a silicide.", "Against 9 binding energies of H, O and small molecules on Ru, Rh and Ir, derived from measurements, the mean absolute error was 0.33 eV (29% of the mean size) in rev-vdW-DF2, 0.49 (43%) in r²SCAN+rVV10, 0.33 (29%) in optB88-vdW and 0.29 (25%) in RPBE. In rev-vdW-DF2, all of them were too strong. RPBE's error is mostly that of NH₃ and two alkanes, which it binds too weakly or not at all. In rev-vdW-DF2, 7 differences between them of over 0.2 eV (0.61 on average) were 25% off, and 100% had the right sign. So rev-vdW-DF2 missed our pass mark (0.2 eV and 25%, with differences under 50% off and 85% right in sign). Trends between faces are barely tested. No measured case had a halogen, a precursor or a large ligand, or was on Mo or a compound."], "this_network": {"fragments": 40, "steps": {"with a saddle": 53, "with no saddle on their lowest proposed path": 2, "with an estimated top": 4, "dropped, since a fragment of theirs falls apart by itself": 2}, "layers": 10}, "how_steps_are_given": "Each functional's list is the reaction energy and the barrier (electronic, in eV), and log10 of the rate constant per second at 200, 300 and 400 °C. All are for the bare face, and count from reactants that lie apart, so crowding changes them. A rate is the constant times each reactant's coverage, and a landing's is for one site at its dose's pressure. The bonds and the prefactor are rev-vdW-DF2's, and the prefactor goes with the electronic barrier at 300 °C. The lists of fastest steps rank only scissions, chosen transfers and desorption, and not additions or most other reverse steps, which may be faster.", "cycle": {"simulation": "rev-vdW-DF2's at 400 °C", "outcome": "no growth of Mo, with solid C favoured", "route": "A closed route for one unit of film, which doesn't run at any useful rate. It's pieced together from the commonest steps in any of that simulation's cycles, with a preference for taking up a co-reactant and for ordinary by-products.", "net": {"reaction": "MoF6(g) + 2 Al(CH3)3(g) → Mo(s) + 2 AlF3(g) + 3/2 C2H4(g) + 3 CH4(g)", "electronic energy, and free energy at 200, 300 and 400 °C with each gas at 1 bar, in eV": {"rev-vdW-DF2": [-6.49, -8.29, -8.66, -9.02], "r²SCAN+rVV10": [-6.47, -8.27, -8.64, -9.0], "optB88-vdW": [-6.43, -8.23, -8.6, -8.95], "RPBE": [-6.46, -8.26, -8.62, -8.98]}, "agreement": "The functionals agree on the sign at 300 °C, where they differ by up to 0.06 eV, or 1% of its mean size.", "by_other_methods": {"about": "Enthalpy at 298 K, partly from measurement. The gases and the solid's free atoms are in each method, in Gaussians, with rev-vdW-DF2's vibrations. The atoms condense by their elements' measured enthalpies of sublimation (CRC Handbook, 2000), and a compound forms from its elements in rev-vdW-DF2. It has no spin–orbit coupling, whose lowering of a heavy atom would put deposition further downhill. No rate or simulation uses it. Against the tabulated enthalpies of 12 reductions of gaseous halides and oxides by H₂, the mean absolute error was 0.46 eV (20% of the mean size) in ωB97M-V, 0.55 (23%) in ωB97M(2) and 0.35 (15%) in CCSD(T). So ωB97M-V missed our pass mark (0.5 eV and 15%). On the 26 reactions by which the slabs' methods were checked, the mean absolute error was 0.72 eV (21% of the mean size) in ωB97M-V, 0.85 (25%) in ωB97M(2) and 0.32 (9.4%) in CCSD(T). On the 3 that burn ligands, the mean absolute error was 1.68 eV (2.7% of the mean size) in ωB97M-V, 1.68 (2.7%) in ωB97M(2) and 0.32 (2.1%) in CCSD(T) (on the 1 that gave a value). No scored case had Rh or Ir.", "enthalpy_at_25_°C_eV": {"CCSD(T)": -9.27, "ωB97M-V": -8.37, "ωB97M(2)": -8.04}}}, "doses": [{"dose": "MoF6", "sum": "MoF6(g) + 2 Al* → Mo(s) + 2 AlF3*", "steps": [{"step": "MoF6(g) → MoF6*", "rev-vdW-DF2": [-3.25, 0.0, 3.7, 3.7, 3.7], "r²SCAN+rVV10": [-4.07, 0.0, 3.7, 3.7, 3.7], "optB88-vdW": [-3.51, 0.0, 3.7, 3.7, 3.7], "RPBE": [-2.6, 0.0, 3.7, 3.7, 3.7]}, {"step": "MoF6* → MoF5* + F*", "rev-vdW-DF2": [-2.36, 0.08, 10.4, 10.5, 10.6], "r²SCAN+rVV10": [-2.43, 0.0, 12.9, 12.7], "optB88-vdW": [-2.21, 0.06, 10.6, 10.7, 10.8], "RPBE": [-1.73, 0.35, 7.5, 8.1, 8.6], "bonds_at_the_saddle": "Mo–F 2.20 Å", "log10_prefactor": 11.2}, {"step": "MoF5* → MoF3* + 2 F*", "note": "Its lowest proposed path had no saddle. Any further barrier is the height of a pose on that path over the lowest one. In DFT further bonds parted beyond its top. No minimum was found for MoF4*, whose pieces stand for it.", "rev-vdW-DF2": [-2.02, 0.1], "r²SCAN+rVV10": [-1.79, 0.13], "optB88-vdW": [-2.01], "RPBE": [-2.52, 0.15], "log10_prefactor": 14.0}, {"step": "MoF3* → MoF2* + F*", "rev-vdW-DF2": [0.0, 0.18, 11.0, 11.3, 11.5], "r²SCAN+rVV10": [0.08, 0.24, 10.3, 10.8, 11.1], "optB88-vdW": [-0.01, 0.17, 11.1, 11.4, 11.6], "RPBE": [-0.1, 0.1, 11.8, 12.0, 12.1], "bonds_at_the_saddle": "Mo–F 3.01 Å", "log10_prefactor": 12.9}, {"step": "MoF2* → MoF* + F*", "rev-vdW-DF2": [0.29, 9.8, 10.4, 10.8], "r²SCAN+rVV10": [0.23, 0.38, 8.9, 9.6, 10.1], "optB88-vdW": [0.1, 0.28, 10.0, 10.5, 10.9], "RPBE": [0.02, 0.21, 10.7, 11.1, 11.4], "bonds_at_the_saddle": "Mo–F 3.20 Å"}, {"step": "MoF* → Mo* + F*", "rev-vdW-DF2": [0.3, 0.48, 7.8, 8.7, 9.3], "r²SCAN+rVV10": [0.43, 0.6, 6.5, 7.7, 8.4], "optB88-vdW": [0.27, 0.45, 8.1, 8.9, 9.5], "RPBE": [0.21, 0.42, 8.5, 9.2, 9.8], "bonds_at_the_saddle": "Mo–F 3.62 Å", "log10_prefactor": 12.9}, {"step": "Al* + F* → AlF*", "times": "2", "rev-vdW-DF2": [-0.18, 0.2, 10.3, 10.7, 10.9], "r²SCAN+rVV10": [-0.22, 0.25, 9.8, 10.3, 10.6], "optB88-vdW": [-0.18, 0.21, 10.2, 10.6, 10.9], "RPBE": [-0.05, 0.25, 9.7, 10.2, 10.5], "bonds_at_the_saddle": "Al–F 2.59 Å", "log10_prefactor": 12.4}, {"step": "AlF* + F* → AlF2*", "times": "2", "rev-vdW-DF2": [-0.4, 0.3, 9.8, 10.4, 10.8], "r²SCAN+rVV10": [-0.5, 0.34, 9.4, 10.1, 10.5], "optB88-vdW": [-0.41, 0.3, 9.8, 10.4, 10.8], "RPBE": [-0.25, 0.24, 10.5, 10.9, 11.2], "bonds_at_the_saddle": "Al–F 2.55 Å"}, {"step": "AlF2* + F* → AlF3*", "times": "2", "rev-vdW-DF2": [-0.57, 0.3, 9.2, 9.8, 10.2], "r²SCAN+rVV10": [-0.73, 0.3, 9.3, 9.8, 10.2], "optB88-vdW": [-0.59, 0.31, 9.2, 9.8, 10.2], "RPBE": [-0.44, 0.35, 8.7, 9.4, 9.8], "bonds_at_the_saddle": "Al–F 3.62 Å", "log10_prefactor": 12.5}, {"step": "Mo* → Mo(s)", "reaction_energy_eV": {"rev-vdW-DF2": -0.21, "r²SCAN+rVV10": -0.24, "optB88-vdW": -0.19, "RPBE": -0.17}}]}, {"dose": "Al(CH3)3", "sum": "2 Al(CH3)3(g) + 2 AlF3* → 2 AlF3(g) + 2 Al* + 3/2 C2H4(g) + 3 CH4(g)", "steps": [{"step": "Al(CH3)3(g) → Al(CH3)3*", "times": "2", "rev-vdW-DF2": [-3.1, 0.0, 5.0, 4.9, 4.9], "r²SCAN+rVV10": [-3.61, 0.0, 5.0, 4.9, 4.9], "optB88-vdW": [-2.94, 0.0, 5.0, 4.9, 4.9], "RPBE": [-1.87, 0.0, 5.0, 4.9, 4.9]}, {"step": "Al(CH3)3* → Al(CH3)2* + CH3*", "times": "2", "rev-vdW-DF2": [0.03, 0.44, 8.3, 9.0, 9.6], "r²SCAN+rVV10": [0.02, 0.44, 8.3, 9.0, 9.6], "optB88-vdW": [0.05, 0.47, 8.0, 8.8, 9.4], "RPBE": [0.05, 0.52, 7.4, 8.3, 9.0], "bonds_at_the_saddle": "Al–C 2.61 Å", "log10_prefactor": 12.9}, {"step": "Al(CH3)2* → Al(CH3)* + CH3*", "times": "2", "rev-vdW-DF2": [-0.05, 0.37, 8.7, 9.4, 9.8], "r²SCAN+rVV10": [-0.08, 0.36, 8.8, 9.5, 9.9], "optB88-vdW": [-0.03, 0.39, 8.5, 9.2, 9.7], "RPBE": [0.02, 0.46, 7.8, 8.6, 9.2], "bonds_at_the_saddle": "Al–C 2.45 Å", "log10_prefactor": 12.6}, {"step": "AlF3* → AlF3(g)", "times": "2", "rev-vdW-DF2": [3.24, 3.24, -16.8, -10.9, -6.8], "r²SCAN+rVV10": [3.82, 3.82, -23.0, -16.0, -11.2], "optB88-vdW": [3.2, 3.2, -16.4, -10.6, -6.6], "RPBE": [2.52, 2.52, -9.1, -4.6, -1.4], "log10_prefactor": 17.6}, {"step": "CH3* → CH2* + H*", "times": "3", "rev-vdW-DF2": [-0.08, 0.7, 6.7, 7.8, 8.6], "r²SCAN+rVV10": [-0.08, 0.77, 6.0, 7.2, 8.1], "optB88-vdW": [-0.07, 0.77, 6.0, 7.2, 8.0], "RPBE": [-0.05, 0.77, 6.0, 7.2, 8.0], "bonds_at_the_saddle": "C–H 1.61 Å", "log10_prefactor": 13.9}, {"step": "2 CH2* → C2H4*", "times": "3/2", "rev-vdW-DF2": [-0.2, 0.77, 4.1, 5.5, 6.5], "r²SCAN+rVV10": [-0.21, 0.78, 3.9, 5.3, 6.4], "optB88-vdW": [-0.19, 0.81, 3.7, 5.2, 6.2], "RPBE": [-0.18, 0.89, 2.8, 4.5, 5.6], "bonds_at_the_saddle": "C–C 2.16 Å", "log10_prefactor": 12.2}, {"step": "C2H4* → C2H4(g)", "times": "3/2", "rev-vdW-DF2": [1.56, 1.56, 0.1, 2.9, 4.9], "r²SCAN+rVV10": [1.79, 1.79, -2.4, 0.9, 3.1], "optB88-vdW": [1.48, 1.48, 0.9, 3.6, 5.5], "RPBE": [0.8, 0.8, 8.1, 9.6, 10.6], "log10_prefactor": 16.6}, {"step": "Al(CH3)* + H* → Al* + CH4*", "times": "3", "rev-vdW-DF2": [0.15, 0.81, 4.4, 6.0, 7.1], "r²SCAN+rVV10": [0.24, 0.94, 3.1, 4.9, 6.1], "optB88-vdW": [0.82, 4.4, 5.9, 7.0], "RPBE": [0.0, 0.78, 4.8, 6.3, 7.3], "bonds_at_the_saddle": "Al–C 3.67 Å, C–H 1.57 Å"}, {"step": "Al* + CH3* → Al(CH3)*", "rev-vdW-DF2": [0.21, 0.46, 8.6, 9.5, 10.2], "r²SCAN+rVV10": [0.26, 0.58, 7.3, 8.5, 9.3], "optB88-vdW": [0.2, 0.4, 9.3, 10.1, 10.6], "RPBE": [0.09, 0.29, 10.4, 11.0, 11.4], "bonds_at_the_saddle": "Al–C 3.51 Å", "log10_prefactor": 13.6}, {"step": "CH4* → CH4(g)", "times": "3", "rev-vdW-DF2": [0.18, 0.18, 11.3, 11.5, 11.6], "r²SCAN+rVV10": [0.27, 0.27, 10.4, 10.7, 10.9], "optB88-vdW": [0.2, 0.2, 11.1, 11.3, 11.4], "RPBE": [0.0]}]}]}, "competing_reactions": {"fastest_steps_of_each_reactant_and_ligand": {"MoF6*": [{"step": "MoF6* + Al(CH3)2* → MoF5* + Al(CH3)2F*", "rev-vdW-DF2": [-2.92, 0.0], "r²SCAN+rVV10": [-3.12, 0.0], "optB88-vdW": [-2.79, 0.0], "RPBE": [-2.12, 0.0, 10.5, 10.3, 10.2], "bonds_at_the_saddle": "Mo–F 2.08 Å, Al–F 2.99 Å"}, {"step": "MoF6* → MoF5* + F*", "values": "as above"}, {"step": "MoF6* + Al(CH3)3* → Al(CH3)3F* + MoF5*", "note": "Its top isn't a converged saddle, but is held where a learned potential's was. In DFT further bonds parted beyond its top.", "rev-vdW-DF2": [-1.21, 9.5, 9.8, 9.9], "r²SCAN+rVV10": [-1.18, 0.14, 9.4, 9.6, 9.8], "optB88-vdW": [-1.28, 0.11, 9.7, 9.9, 10.1], "RPBE": [-0.71, 0.38, 6.8, 7.5, 8.0], "log10_prefactor": 10.9}, {"step": "MoF6* → MoF6(g)", "rev-vdW-DF2": [3.25, 3.25, -20.0, -14.2, -10.0], "r²SCAN+rVV10": [4.07, 4.07, -28.7, -21.3, -16.1], "optB88-vdW": [3.51, 3.51, -22.8, -16.4, -12.0], "RPBE": [2.6, 2.6, -13.2, -8.5, -5.2], "log10_prefactor": 14.4}], "Al(CH3)3*": [{"step": "MoF6* + Al(CH3)3* → Al(CH3)3F* + MoF5*", "values": "as above"}, {"step": "Al(CH3)3* → Al(CH3)2* + CH3*", "values": "as above"}, {"step": "Al(CH3)3* → Al(CH3)3(g)", "rev-vdW-DF2": [3.1, 3.1, -13.4, -7.7, -3.8], "r²SCAN+rVV10": [3.61, 3.61, -18.8, -12.2, -7.6], "optB88-vdW": [2.94, 2.94, -11.6, -6.3, -2.5], "RPBE": [1.87, 1.87, -0.2, 3.1, 5.5], "log10_prefactor": 19.6}], "CH3*": [{"step": "CH3* → CH2* + H*", "values": "as above"}, {"step": "CH3* → CH3(g)", "rev-vdW-DF2": [2.44, 2.44, -8.8, -4.5, -1.4], "r²SCAN+rVV10": [2.43, 2.43, -8.7, -4.4, -1.3], "optB88-vdW": [2.38, 2.38, -8.2, -3.9, -1.0], "RPBE": [1.88, 1.88, -2.9, 0.5, 2.8], "log10_prefactor": 17.0}]}, "the_precursor_alone": {"about": "One dose and purge of the precursor on the clean face at 400 °C, in rev-vdW-DF2's simulation.", "gases_given_off_less_taken_up_per_nm2": {"MoF5(g)": 46, "MoF6(g)": -42, "MoF4(g)": 0.0057}, "left_on_each_nm2": {"F*": 20, "Mo*": 0.97}, "doubt": "For its gases to leave at 400 °C, the model's crowding has to weaken their binding: MoF5's by at least 2.2 eV. On a real face they may stay, or react in another way.", "one_of_its_routes": "MoF6(g) → MoF5(g) + F*", "steps": [{"step": "MoF6(g) → MoF6*", "values": "as above"}, {"step": "MoF6* → MoF5* + F*", "values": "as above"}, {"step": "MoF5* → MoF5(g)", "rev-vdW-DF2": [4.95, 4.95, -33.0, -24.0, -17.7], "r²SCAN+rVV10": [5.63, 5.63, -40.2, -29.9, -22.7], "optB88-vdW": [5.0, 5.0, -33.5, -24.4, -18.0], "RPBE": [3.46, 3.46, -17.2, -10.9, -6.5], "log10_prefactor": 19.5}]}, "by_thermodynamics": {"about": "Each reactant's most favourable overall reaction by itself or with the film, whatever its rate, among the calculated solids and this network's gases, by rev-vdW-DF2's free energy at 300 °C.", "MoF6": "none", "Al(CH3)3": {"reaction": "9 Mo(s) + Al(CH3)3(g) → Mo3Al(s) + 3 Mo2C(s) + 9/2 H2(g)", "electronic energy, and free energy at 200, 300 and 400 °C with each gas at 1 bar, in eV": {"rev-vdW-DF2": [-1.52, -3.78, -4.08, -4.39], "r²SCAN+rVV10": [-1.05, -3.31, -3.6, -3.91], "optB88-vdW": [-1.21, -3.47, -3.77, -4.08], "RPBE": [-0.38, -2.64, -2.94, -3.25]}, "agreement": "The functionals agree on the sign at 300 °C, where they differ by up to 1.14 eV, or 32% of its mean size."}}, "decomposition_in_the_gas": {"method": "Single points in Gaussian bases in our DFT code, on PBE0-D3(BJ) structures, for the single steps that a search with the learned potential OrbMol-v2 found likeliest. Saddles have transition-state theory's rates, and bonds that break without one a ceiling, from rejoining at every collision. The rates are for 10 Pa of the vapour in 100 Pa of N2, and are forward ones alone, so less is lost where the products rejoin. Surfaces, chains and routes of several steps aren't counted, and can be far faster. Against 5 measured rates of silanes' and aluminium alkyls' eliminations at high pressure, the rates were off by a mean factor of 18.1 in ωB97M-V, 19.8 in PBE0-D3(BJ) and 86.0 in r²SCAN-D4. As free-energy barriers, in ωB97M-V, 8 differences between them of over 0.2 eV (0.68 on average) were 29% off, and 100% had the right sign. So ωB97M-V missed our pass mark (tenfold, with differences under 50% off and 85% right in sign). No transition metal's rate was checked, nor the slowing at low pressure. These rates aren't in the simulation.", "MoF6": {"fastest_at_400_°C": "MoF6 → MoF5 + F", "log10 of a ceiling on the calculated channels' forward rate per second at 200, 300 and 400 °C": {"ωB97M-V": [-19.4, -12.8, -8.2], "PBE0-D3(BJ)": [-20.0, -13.2, -8.6], "r²SCAN-D4": [-26.0, -18.2, -12.8], "ωB97M(2)": [-21.4, -14.5, -9.6], "CCSD(T)": [-19.9, -13.2, -8.6]}}, "Al(CH3)3": {"fastest_at_400_°C": "Al(CH3)3 → Al(CH3)2 + CH3", "log10 of a ceiling on the calculated channels' forward rate per second at 200, 300 and 400 °C": {"ωB97M-V": [-21.6, -14.8, -9.9], "PBE0-D3(BJ)": [-18.9, -12.6, -8.1], "r²SCAN-D4": [-17.6, -11.4, -7.1], "ωB97M(2)": [-21.1, -14.3, -9.6], "CCSD(T)": [-20.3, -13.7, -9.0]}}}}, "simulated_growth": {"about": "Simulated every 25 °C. Growth is the metal's atoms a nm² in the last cycle, and counts from 0.15. It's unlimited, as in chemical vapour deposition, if it's over 30 or if a dose of the precursor by itself still deposits over a quarter as much after 200 to 1,900 s of it, on the shared steps, which lack any traps or routes that this cycle's add. That deposit may then still be changing, by tenfold or more. What one reactant deposits otherwise is named at about that share, and etching is a net loss of the metal. Such rates assume an endless supply of gas. Self-limited growth needn't be saturated, since the cycle may clear the residues that stop a reactant by itself. A window is where growth is self-limited, the metal's share of the deposit is within 9 at.% of the film's, the precursor doesn't go on depositing with its residues, and no foreign solid is named. One is named only if it's favoured at the end of every dose (in unlimited growth, of the precursor's), among the elements and the incomplete set of compounds, nearly all binary, that were calculated. The face also has to hold over one atom a nm² of each of its foreign elements, even if only in whole ligands, so a solid may be favoured within a window too. Of several, the one that gains most for each of its atoms is named, though another may be more stable. Where the cycles swing, and no solid passes that test in all of them, one that passes it in over half of them is named. All four functionals put every checked deposition from a halide, a carbonyl or RuO4 too far uphill, by about half of its enthalpy's mean size, so a lack of growth, or etching, may be false even where they agree.", "doubt": "AlF or AlF3 or MoF5 leaves as fast as its vapour pressure in the model allows at 350 to 400 °C in rev-vdW-DF2; 50 and 425 to 625 °C in r²SCAN+rVV10; 400 to 525 °C in optB88-vdW. That rate is an upper bound, and the pressure can be several powers of ten off, so any etching, onset or end of growth there is unsure. At 375 °C in optB88-vdW the cycles don't settle, but swing, and their mean is given. Such swings need the model's uniform layer, and may not be real. Near or below the simulated amounts of F*, DFT's layers rebuild the face or react, so their saturation is unsure, and a real face may go on reacting.", "rev-vdW-DF2": {"outcomes": {"50 to 450 °C": "no growth of Mo, with solid C favoured", "475 to 650 °C": "no growth of Mo, with solid C favoured; the co-reactant by itself, from the clean face, goes on depositing its own metal"}, "°C": [100, 150, 200, 250, 300, 350, 400], "Mo in a cycle": [0, 0, 0, 0, 0, 0, 0], "Mo from the precursor alone": [0, 0, 0, 0, 0, 0, 0], "still_changing_in_the_last_cycle": "600 and 650 °C", "where_the_layer_swings_from_cycle_to_cycle_so_that_the_last_ones'_mean_is_given": "325 to 350 °C", "at_400_°C_where_the_cycles_give_no_growth": {"left_on_each_nm2": {"AlF*": 10, "Al*": 8.8, "C2*": 7.6, "Mo*": 0.97}, "most_limiting_step": "The face is still slowly filling with F, of which the doses remove less than they bring."}}, "r²SCAN+rVV10": {"outcomes": {"50 to 225 °C": "no growth of Mo, with solid C favoured", "250 to 375 °C": "no growth of Mo, with solid AlF3 favoured", "400 to 425 °C": "no growth of Mo, with solid AlF3 favoured; the co-reactant by itself, from the clean face, goes on depositing its own metal", "450 to 475 °C": "no growth of Mo, with solid C favoured; the co-reactant by itself, from the clean face, goes on depositing its own metal", "500 °C": "etching, with solid C favoured; the co-reactant by itself, from the clean face, goes on depositing its own metal", "525 to 650 °C": "no growth of Mo, with solid C favoured; the co-reactant by itself, from the clean face, goes on depositing its own metal"}, "°C": [100, 150, 200, 250, 300, 350, 400], "Mo in a cycle": [0, 0, 0, 0, 0, 0, 0], "Mo from the precursor alone": [0, 0, 0, 0, 0, 0, 0], "atoms from Al(CH3)3 alone, in one dose after a long exposure of the clean face": [0, 0, 0, 0, 0.0076, 0.052, 0.34], "still_changing_in_the_last_cycle": "525 to 650 °C", "where_the_layer_swings_from_cycle_to_cycle_so_that_the_last_ones'_mean_is_given": "450 to 500 °C", "at_400_°C_where_the_cycles_give_no_growth": {"left_on_each_nm2": {"Al*": 9.5, "F*": 8.0, "AlF*": 6.4, "C2*": 5.9}}}, "optB88-vdW": {"outcomes": {"50 to 200 °C": "no growth of Mo, with solid C favoured", "225 °C": "no growth of Mo, with solid AlF3 favoured", "250 to 425 °C": "no growth of Mo, with solid C favoured", "450 to 550 °C": "no growth of Mo, with solid C favoured; the co-reactant by itself, from the clean face, goes on depositing its own metal", "575 to 600 °C": "etching, with solid C favoured; the co-reactant by itself, from the clean face, goes on depositing its own metal", "625 to 650 °C": "no growth of Mo, with solid C favoured; the co-reactant by itself, from the clean face, goes on depositing its own metal"}, "°C": [100, 150, 200, 250, 300, 350, 400], "Mo in a cycle": [0, 0, 0, 0, 0, 0, 0], "Mo from the precursor alone": [0, 0, 0, 0, 0, 0, 0], "still_changing_in_the_last_cycle": "350 and 425 to 650 °C", "where_the_layer_swings_from_cycle_to_cycle_so_that_the_last_ones'_mean_is_given": "375 to 400 °C", "at_400_°C_where_the_cycles_give_no_growth": {"left_on_each_nm2": {"C2*": 7.7, "AlF3*": 3.9, "Al*": 3.4, "F*": 1.8}}}, "RPBE": {"outcomes": {"50 to 250 °C": "no growth of Mo, with solid C favoured", "275 to 300 °C": "self-limited growth, with solid C favoured", "325 to 575 °C": "no growth of Mo, with solid C favoured", "600 to 650 °C": "no growth of Mo, with solid C favoured; the co-reactant by itself, from the clean face, goes on depositing its own metal"}, "°C": [100, 150, 200, 250, 300, 350, 400], "Mo in a cycle": [0, 0, 0, 0.054, 0.44, 0.019, 0], "Mo from the precursor alone": [0, 0, -220, -160, -130, -200, -420], "still_changing_in_the_last_cycle": "275 to 375 °C", "earlier_cycles_that_did_grow_where_the_last_doesn't,_if_ten_or_more": {"225 °C": 21, "250 °C": 28, "325 °C": 74, "350 °C": 47, "375 °C": 32, "400 °C": 20}, "at_250_°C_where_the_cycles_give_no_growth": {"left_on_each_nm2": {"C2*": 5.8, "AlF3*": 4.5, "Mo*": 0.79, "Al*": 0.46}, "most_limiting_step": "Al(CH3)3* → Al(CH3)2* + CH3*, in the dose and purge of Al(CH3)3. Its barrier on the bare face is 0.52 eV. Made ten times faster both ways, it raises the growth a few cycles later from 0.054 to 0.43, the most of 20 tried that pile up no residue. Over the last 20 of 200 more cycles the mean growth is 0.17 with that haste, and 0.029 without."}}, "rev-vdW-DF2, if every adsorbate crowds every other": {"50 to 75 °C": "no growth of Mo", "100 to 400 °C": "no growth of Mo, with solid MoF3 favoured", "425 to 475 °C": "no growth of Mo, with solid C favoured", "500 to 650 °C": "etching, with solid C favoured"}, "rev-vdW-DF2, if a metal atom can join or leave the film with one halogen, as at a kink": {"50 to 450 °C": "no growth of Mo, with solid C favoured", "475 to 650 °C": "no growth of Mo, with solid C favoured; the co-reactant by itself, from the clean face, goes on depositing its own metal"}}, "one_simulated_cycle": {"about": "Cycle 100 of rev-vdW-DF2's simulation at 400 °C, on each nm². Only the largest amounts are given.", "doses": [{"dose": "MoF6", "gases_given_off_less_taken_up": {"MoF6(g)": -3.0, "MoF5(g)": 3.0, "CH3(g)": 0.9, "AlF(g)": 0.5, "AlF3(g)": 0.33, "Al(CH3)2F(g)": 0.023, "Al(CH3)F2(g)": 0.013}, "left_after_its_purge": {"AlF*": 11, "Al*": 8.0, "C2*": 7.6, "Mo*": 0.97, "AlF2*": 0.24, "AlF3*": 0.22}}, {"dose": "Al(CH3)3", "gases_given_off_less_taken_up": {"CH3(g)": 4.2, "Al(CH3)3(g)": -1.8, "AlF(g)": 0.55, "AlF3(g)": 0.29, "Al(CH3)F2(g)": 0.029, "Al(CH3)2F(g)": 0.028}, "left_after_its_purge": {"AlF*": 10, "Al*": 8.8, "C2*": 7.6, "Mo*": 0.97, "Al(CH3)*": 0.95}}]}, "simulated_window_up_to_400_°C": {"rev-vdW-DF2": "none", "r²SCAN+rVV10": "none", "optB88-vdW": "none", "RPBE": "none", "agreement": "No functional has one.", "rev-vdW-DF2, if every adsorbate crowds every other": "none", "rev-vdW-DF2, if a metal atom can join or leave the film with one halogen, as at a kink": "none", "self-limited growth, without the window's other conditions": {"rev-vdW-DF2": "none", "r²SCAN+rVV10": "none", "optB88-vdW": "none", "RPBE": "275 to 300 °C"}}}